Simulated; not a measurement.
{"material": "amorphous Ge₂₀As₁₉Te₆₁", "family": "infrared chalcogenide glasses", "design": {"base": "Te", "second": "As", "second_percent": 19, "third": "Ge", "third_percent": 20, "fourth": null, "fourth_percent": 0}, "nominal_atomic_percent": {"As": 19.0, "Ge": 20.0, "Te": 61.0}, "method": "One cell of this glass, which learned potentials quenched from the melt and DFT then relaxed. One cell's values scatter about the glass's. The melts were cooled under a load, which was chosen to bring six trial glasses near their measured densities. So fast a quench leaves more disorder than a real glass has, and the composition may really crystallise or unmix. VASP then calculated the cells in r²SCAN+rVV10 at one k-point, without spin. A cell counts as relaxed if no force is over 0.15 eV/Å. A learned potential proposes how the ions follow a strain or a field, and directions in which it slides are pinned. That can leave one cell's modulus a fifth too high. The moduli are Voigt's averages, an upper bound. Neighbours are counted within 0.4 Å of the sum of their covalent radii but not across four-membered rings, and their means are over the atoms. The mean bond length averages each kind of bond's median. The formation energy is from the elements' crystals and molecules, whose runs had their own cutoff and k-meshes, with no correction. The electrons' responses are plain r²SCAN's. The spectrum is of independent electrons on a finer mesh, with the empty bands raised by HSE06's shift. Tauc's line is fitted where α is 100,000 to 400,000 per cm. The index is at 1550 nm, from that spectrum alone. The index leaves out the defects' absorption, below the Tauc gap or under 0.25 eV in r²SCAN. A nearly gapless cell's index can be a fifth from the others'.", "check_against_measurements": {"summary": "Against measurements on chalcogenide films and glasses, this method's mean error, and its root-mean-square error in a change, were: density 3% low and 4% (32 cases, and 1 with no value); Young's modulus 14% low and 20% (32 cases); index 7% high and 11% (18 cases); dielectric constant κ 4% high and 24% (8 cases, and 2 with no value); Tauc gap 22% low and 29% (27 cases). Over amorphous materials of all sorts, they were 1% high and 2% for 50 bond lengths, and 1% high and 13% for 53 coordination numbers. Between like materials the Tauc gap did no better than predicting no change. There were too few cases to judge dielectric constant κ. No formation energy or thermal conductivity was compared.", "properties": {"density": {"bar": "met", "least_change_taken_as_resolved": "10%"}, "Young's modulus": {"bar": "missed, with an error in a change of 20%, against a bar of 13% and 44% for predicting no change", "least_change_taken_as_resolved": "22%"}, "refractive index": {"bar": "missed, with an error in a change of 11%, against a bar of 3.5% and 22% for predicting no change", "least_change_taken_as_resolved": "13%"}, "mean bond length": {"bar": "missed, with an error in a change of 2.7% among films, against a bar of 2% and 22% for predicting no change", "least_change_taken_as_resolved": "4%"}, "mean coordination number": {"bar": "missed, with an error in a change of 13% (15% among films), against a bar of 10% and 69% for predicting no change", "least_change_taken_as_resolved": "17%"}}, "failed": {"Tauc gap, between like materials": "an error in a change of 29%, against a bar of 9% and 24% for predicting no change"}}, "atoms_in_the_cell": {"As": 20, "Ge": 20, "Te": 62}, "density_g_per_cm3": 5.442, "youngs_modulus_gpa": 22.331, "mean_coordination": 2.647, "mean_bond_length_angstrom": 2.658, "formation_energy_ev_per_atom": 0.075, "refractive_index": 4.305, "tauc_gap_ev": 0.6, "bulk_modulus_gpa": 18.812, "shear_modulus_gpa": 8.574, "hse06_gap_between_levels_at_gamma_ev": 0.368, "failures": ["It gave no response to a field. Its gap in r²SCAN is under 0.25 eV, which is too narrow for a finite field."], "structure_from_the_learned_potential": {"cubic_cell_side_angstrom": 14.808, "positions_angstrom": {"As": [[2.471, 14.141, 11.665], [10.785, 8.776, 2.285], [6.906, 8.266, 12.554], [12.192, 5.189, 0.191], [4.715, 11.411, 12.855], [14.651, 8.198, 9.623], [10.241, 2.155, 13.818], [4.897, 13.802, 12.214], [5.604, 12.041, 0.284], [7.567, 9.295, 14.699], [9.561, 13.759, 11.384], [7.143, 13.616, 3.162], [10.743, 2.956, 2.567], [9.955, 4.134, 0.483], [9.783, 11.433, 12.168], [9.324, 7.671, 0.563], [2.209, 9.451, 13.295], [2.379, 1.487, 1.926], [5.713, 8.079, 1.183], [13.862, 14.301, 6.839]], "Ge": [[7.248, 10.167, 4.17], [6.295, 2.378, 6.719], [1.604, 5.751, 6.569], [11.96, 6.586, 2.257], [12.674, 6.083, 6.448], [3.694, 13.554, 0.579], [3.757, 4.757, 2.22], [14.376, 5.813, 9.983], [6.134, 2.168, 2.805], [7.993, 8.458, 7.864], [12.129, 0.617, 10.08], [10.833, 14.078, 4.394], [0.345, 4.446, 3.314], [6.587, 5.244, 9.069], [13.557, 11.569, 3.202], [7.269, 4.817, 12.964], [4.538, 10.252, 1.615], [6.103, 5.914, 5.261], [1.622, 7.256, 1.011], [9.102, 7.752, 11.533]], "Te": [[6.762, 10.64, 11.39], [12.028, 1.407, 5.422], [8.372, 6.094, 6.854], [14.708, 8.195, 13.44], [10.437, 1.534, 7.659], [14.342, 7.032, 3.166], [13.174, 11.372, 9.61], [12.49, 11.657, 12.473], [4.959, 4.741, 11.5], [7.562, 7.754, 3.348], [14.578, 0.804, 8.951], [14.014, 13.995, 2.361], [1.892, 10.206, 1.251], [0.005, 5.442, 12.53], [1.061, 0.451, 5.396], [12.148, 5.138, 8.951], [7.979, 13.316, 9.274], [3.414, 2.843, 3.974], [0.955, 10.558, 4.157], [9.91, 9.153, 9.503], [1.792, 4.828, 9.091], [8.095, 10.723, 6.567], [5.218, 13.7, 9.613], [4.93, 2.113, 10.448], [2.752, 1.039, 7.534], [1.532, 13.199, 13.912], [2.576, 11.672, 7.766], [8.708, 13.188, 13.801], [11.463, 3.198, 11.713], [2.393, 7.95, 10.028], [7.818, 3.141, 4.793], [8.094, 0.597, 1.522], [2.381, 10.788, 10.348], [4.605, 4.328, 7.032], [11.339, 13.214, 8.617], [12.624, 10.273, 1.106], [4.46, 1.222, 0.295], [5.649, 8.106, 9.001], [6.194, 4.463, 1.341], [10.573, 5.178, 3.953], [8.88, 5.308, 10.771], [4.545, 7.891, 6.49], [2.719, 13.816, 2.978], [8.645, 11.577, 2.474], [14.32, 4.009, 5.942], [14.711, 7.916, 7.004], [14.246, 2.517, 12.082], [13.29, 3.185, 1.661], [11.007, 7.902, 13.305], [4.73, 10.867, 4.12], [12.969, 14.375, 12.646], [3.792, 7.48, 13.86], [14.722, 11.608, 6.95], [11.783, 11.709, 5.103], [7.793, 2.168, 12.845], [5.086, 0.11, 6.209], [3.322, 7.02, 3.336], [11.218, 14.352, 1.815], [8.426, 14.131, 5.438], [7.516, 2.413, 9.038], [2.463, 1.885, 12.217], [1.881, 4.406, 0.448]]}}, "structure_relaxed_by_dft": {"cubic_cell_side_angstrom": 14.91, "positions_angstrom": {"As": [[2.5, 14.117, 11.788], [10.785, 8.853, 2.248], [6.982, 8.284, 12.602], [12.25, 5.307, 0.189], [4.696, 11.428, 12.973], [14.736, 8.227, 9.783], [10.334, 2.203, 13.942], [4.935, 13.829, 12.362], [5.589, 12.1, 0.314], [7.61, 9.369, 14.762], [9.482, 13.962, 11.252], [7.245, 13.658, 3.134], [10.932, 3.01, 2.59], [10.042, 4.18, 0.531], [9.789, 11.646, 12.023], [9.34, 7.725, 0.535], [2.179, 9.527, 13.375], [2.334, 1.485, 2.098], [5.803, 8.098, 1.11], [13.887, 14.894, 7.035]], "Ge": [[7.364, 10.118, 4.087], [6.376, 2.249, 6.826], [1.577, 5.658, 6.671], [12.009, 6.673, 2.285], [12.678, 6.494, 6.58], [3.638, 13.613, 0.704], [3.859, 4.761, 2.361], [14.557, 5.808, 10.099], [6.193, 2.001, 2.896], [8.045, 8.415, 7.921], [11.985, 0.684, 10.09], [10.978, 14.092, 4.39], [0.322, 4.531, 3.385], [6.645, 5.168, 9.175], [13.619, 11.554, 3.093], [7.319, 4.921, 13.153], [4.582, 10.239, 1.594], [6.289, 5.699, 5.326], [1.729, 7.226, 1.08], [9.196, 7.836, 11.576]], "Te": [[6.751, 10.646, 11.459], [12.137, 1.349, 5.512], [8.516, 6.045, 6.962], [14.83, 8.135, 13.625], [10.273, 1.683, 7.823], [14.433, 7.105, 3.141], [13.306, 11.524, 9.315], [12.534, 11.749, 12.099], [5.009, 4.79, 11.658], [7.716, 7.7, 3.285], [14.326, 1.539, 9.105], [14.157, 14.007, 2.356], [1.958, 10.146, 1.154], [0.037, 5.45, 12.677], [0.984, 1.103, 5.656], [12.246, 5.362, 9.033], [7.869, 13.178, 9.237], [3.421, 2.86, 4.127], [0.786, 10.43, 4.268], [9.967, 9.22, 9.514], [1.79, 4.715, 9.151], [8.131, 10.644, 6.557], [5.235, 13.837, 9.753], [4.902, 2.13, 10.686], [2.878, 0.985, 7.668], [1.502, 13.295, 14.058], [2.742, 11.675, 7.612], [8.845, 13.418, 13.736], [11.534, 3.321, 11.839], [2.376, 8.275, 10.351], [7.925, 3.036, 4.911], [8.192, 0.608, 1.543], [2.309, 11.06, 10.225], [4.712, 4.252, 7.108], [11.443, 13.453, 8.493], [12.667, 10.286, 0.997], [4.395, 1.205, 0.471], [5.694, 7.993, 9.084], [6.264, 4.318, 1.479], [10.711, 5.199, 4.024], [8.919, 5.339, 10.902], [4.566, 7.738, 6.565], [2.654, 13.911, 3.138], [8.694, 11.597, 2.377], [14.114, 4.282, 5.905], [0.108, 7.988, 7.183], [14.21, 2.504, 12.26], [13.425, 3.308, 1.606], [11.078, 8.024, 13.363], [4.871, 10.908, 4.088], [13.21, 14.442, 12.47], [3.814, 7.555, 13.984], [0.136, 11.944, 6.582], [11.938, 11.733, 5.088], [7.886, 2.263, 13.017], [5.102, 14.891, 6.348], [3.385, 7.081, 3.394], [11.429, 14.384, 1.821], [8.555, 14.057, 5.413], [7.608, 2.32, 9.142], [2.405, 1.789, 12.17], [2.09, 4.353, 0.507]]}}, "run_times": ["melt and quench on a learned NEP in LAMMPS, and an anneal on PET-MAD-S 1.6, 6 runs (98 to 102 atoms): 970 to 1,020 s each on 4 vCPUs (AMD EPYC).", "r²SCAN+rVV10 relaxation in VASP, 6 runs (98 to 102 atoms): 885 to 1,417 s each on 16 vCPUs (AMD EPYC, Intel Xeon).", "r²SCAN response to a field in VASP, with no result, 3 runs: 61 to 140 s each on 16 vCPUs (AMD EPYC, Intel Xeon).", "r²SCAN+rVV10 elastic constants in VASP, 6 runs (98 to 102 atoms): 889 to 1,583 s each on 16 vCPUs (AMD EPYC, Intel Xeon).", "HSE06 levels in VASP, 4 runs (98 to 102 atoms): 214 to 282 s each on 16 vCPUs (AMD EPYC, Intel Xeon).", "r²SCAN optical spectrum in VASP, 4 runs (98 to 102 atoms): 730 to 879 s each on 16 vCPUs (AMD EPYC, Intel Xeon).", "r²SCAN response to a field in VASP (98 atoms): 3,348 s on 16 vCPUs (AMD EPYC).", "r²SCAN+rVV10 force constants in VASP (98 atoms): 621 s on 16 vCPUs (AMD EPYC)."]}